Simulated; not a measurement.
{"formula": "Ag2NpO4", "space_group": "C2/m", "property": "refractive index and optical absorption", "method": {"name": "r²SCAN by independent particles, moved to HSE06's gap, without excitons, local fields, phonons or spin–orbit coupling", "program": "dft", "known_error": "We have no test on magnets, and in our tests on 54 other crystals with direct gaps over 1.2 eV, it missed the refractive index measured below the gap by 3% on average."}, "notes": ["In a magnet one shift for all transitions is crude, and those within an ion's own shell, which colour many such crystals, are missing. With Np, spin–orbit coupling could lower the edge by anything from almost nothing to about 1.2 eV, and no value from this spectrum is corrected for that. If p, d or f levels of Np form a band edge, spin–orbit coupling mixes them, which can brighten a weak or forbidden transition, though not one that parity forbids, and can shrink the spread between polarisations. r²SCAN misplaces the f levels of Np, so the transitions from or to them are unreliable.", "Spin–orbit coupling, which is left out, splits a partly filled f shell, and may change the gap and this spectrum markedly.", "The onsets share the error of HSE06's gap. We have no test on such magnets, and in our tests on four magnetic dioxides of actinides HSE06 missed the measured gap by 0.3 eV on average.", "The remaining notes are on the crystal's structure and ground state.", "A partly filled 5f shell has several states in r²SCAN, and a calculation can end in one that is up to 0.1 eV per atom above the lowest, with another gap and another ranking of the magnetic orders.", "The ground state's moments on neptunium are the spins alone, without the orbital moments that spin–orbit coupling brings. The real moments on neptunium, and their order, may be quite different, or they may vanish.", "r²SCAN puts the filled 5f levels of neptunium too high and the empty ones too low, so the real gap may be much wider than r²SCAN's, as it was by 1.5 to 2 eV in our tests of three dioxides.", "With spin–orbit coupling a gap in r²SCAN is usually too narrow, so it needn't be nearer the real one than the gap without.", "r²SCAN can choose the wrong magnetic order, or give one to a crystal that really has none."], "structure": {"cell": {"a": 12.771, "b": 3.489, "c": 5.121, "beta": 114.5}, "sites": [["Ag", "4i", 0.299, 0, 0.2621], ["Np", "2a", 0, 0, 0], ["O", "4i", 0.142, 0, 0.3386], ["O", "4i", 0.4432, 0, 0.1581]], "relaxed_in": "r²SCAN", "starting_structure": "a calculated one from the Alexandria database"}, "values": {"refractive_index_at_long_wavelengths": 2.41, "electronic_permittivity": 5.81, "refractive_index_at_589_nm": 2.63, "refractive_index_at_589_nm_by_polarisation": {"along c": 2.42, "perpendicular to the bc plane": 2.7, "along b": 2.76}, "birefringence_at_long_wavelengths": 0.229, "birefringence_at_589_nm": 0.337, "abbe_number": null, "onset_of_direct_absorption_at_1_per_μm_eV": 2.59, "onset_above_band_gap_eV": 0.06, "onset_of_direct_absorption_at_10_per_μm_eV": 2.74, "direct_absorption_at_589_nm_per_μm": 0, "efficiency_of_an_ideal_solar_cell_0.5_μm_thick_by_direct_absorption_percent": 10.9}, "ground_state": {"method": "r²SCAN", "program": "dft", "energy_above_hull_meV_per_atom": 0, "magnetic_order": "antiferromagnetic"}, "notes_on_the_results": {"notes": ["Every transition is moved up by 1.19 eV, which makes the least direct gap 2.53 eV, as in HSE06. That is also its band gap.", "The transition across r²SCAN's least direct gap is forbidden or nearly so: its Kane energy 2|p|²/m is under 0.01 eV. The first transition at that point whose mean Kane energy is 1 eV or more lies 2.99 eV higher.", "Some polarisation reaches 1 per μm at 2.57 eV, and at 2.76 eV all of them do, a spread of 0.19 eV. The first polarisation lies at 7° from b and the last nearly perpendicular to the ab plane, 89° apart.", "Up to 10 eV, the mean ε₂, smoothed by 0.1 eV, has peaks of 4.3 at 3.1 eV, 5.5 at 5.7 eV and 4.5 at 7.4 eV.", "The mean index rises by 0.3695 from 656 to 486 nm, for an Abbe number of 4.4, which doesn't count, since the crystal absorbs at or near those wavelengths.", "Sunlight (AM1.5G) offers 5.9 mA/cm² above the band gap of 2.53 eV, of which a film 500 nm thick on a mirror, with no reflection at its front, absorbs 5.3. With only the radiative loss of a perfect absorber with that gap, a film's efficiency would be 10.9%."]}, "run_times": {"this_property": ["HSE06 single point with band energies, 2 runs (14 atoms, 48 k-points, bands at 5 k-points, spin-polarised): 5.2 to 8.7 min each on 16 vCPUs (Intel Xeon).", "PBEsol+U single point, 2 runs (14 atoms, 18 k-points, spin-polarised): 19 to 22 s each on 4 vCPUs (Intel Xeon).", "PBEsol+U search for the lowest filling of the orbitals (14 atoms, 18 k-points, spin-polarised, light settings): 11 s on 4 vCPUs (Intel Xeon).", "r²SCAN single point with independent-particle optics, 2 runs (14 atoms, 240 k-points, spin-polarised): 54 s (1 k-point for the optics, 43 empty bands) and 48 min (68 empty bands, k·p interpolation between the k-points) on 16 vCPUs (Intel Xeon).", "Together these used 17 vCPU-hours."]}}